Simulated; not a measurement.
{"formula": "Ca2Pd3CuGe4", "space_group": "P-4m2", "property": "electric field gradients and quadrupole couplings", "method": {"name": "r²SCAN", "program": "our DFT code", "known_error": "In our tests on 74 crystals, 83 quadrupole couplings of various elements lay typically 10% from the measured ones, and within 25% four times in five, though small ones can be far off."}, "notes": ["The gradients are for atoms at rest. Vzz is the tensor's principal value of largest size. A coupling is the size of eQVzz/h, for the isotope's tabulated quadrupole moment Q (Stone, IAEA, INDC(NDS)-0833, 2021). A site's number counts its element's sites in the structure's order."], "caution": "Some of these results are doubtful; see the notes after them.", "structure": {"cell": {"a": 4.25, "c": 10.242}, "sites": [["Ca", "2g", 0, 0.5, 0.2471], ["Pd", "1a", 0, 0, 0], ["Pd", "2g", 0, 0.5, 0.6329], ["Cu", "1b", 0.5, 0.5, 0], ["Ge", "1c", 0.5, 0.5, 0.5], ["Ge", "1d", 0, 0, 0.5], ["Ge", "2g", 0, 0.5, 0.8745]], "relaxed_in": "r²SCAN", "starting_structure": "a calculated one from the Alexandria database"}, "values": {"sites": {"Ca": {"Vzz_1e21_V_per_m2": 0.92, "asymmetry": 0.2, "isotope": "43Ca", "quadrupole_coupling_size_MHz": 0.903, "highest_NQR_line_MHz": 0.193}, "Pd1": {"Vzz_1e21_V_per_m2": 3.5, "asymmetry": 0.0, "isotope": "105Pd", "quadrupole_coupling_size_MHz": 55.9, "highest_NQR_line_MHz": 16.8}, "Pd2": {"Vzz_1e21_V_per_m2": -1.76, "asymmetry": 0.2, "isotope": "105Pd", "quadrupole_coupling_size_MHz": 28.1, "highest_NQR_line_MHz": 8.36}, "Cu": {"Vzz_1e21_V_per_m2": 1.05, "asymmetry": 0.0, "Vzz_axis": "along c", "isotope": "63Cu", "quadrupole_coupling_size_MHz": 5.57, "highest_NQR_line_MHz": 2.78}, "Ge1": {"Vzz_1e21_V_per_m2": -8.56, "asymmetry": 0.0, "isotope": "73Ge", "quadrupole_coupling_size_MHz": 40.6, "highest_NQR_line_MHz": 6.76}, "Ge2": {"Vzz_1e21_V_per_m2": -8.97, "asymmetry": 0.0, "isotope": "73Ge", "quadrupole_coupling_size_MHz": 42.5, "highest_NQR_line_MHz": 7.09}, "Ge3": {"Vzz_1e21_V_per_m2": 0.83, "asymmetry": 0.06, "isotope": "73Ge", "quadrupole_coupling_size_MHz": 3.93, "highest_NQR_line_MHz": 0.655}}}, "ground_state": {"method": "r²SCAN", "program": "our DFT code", "energy_above_hull_meV_per_atom": 49, "magnetic_order": "none"}, "notes_on_the_results": {"notes": ["By Löwdin's projections, Cu's d orbitals hold 9.70 electrons, and dxy + dx²−y² − (dxz + dyz)/2 − dz² is −0.01, with z along the axis of Vzz. These counts move charge from anions to cations, so they compare only between sites with like neighbours, and to about 0.03 electron. A positive imbalance makes Vzz more positive, but uneven p orbitals, which aren't counted, often outweigh it.", "The gradient at Pd1 and Pd2 is what is left of large parts that cancel. In our repeats of gradients over 0.3 × 10²¹ V/m² that passed our other checks, our DFT code's and VASP's sizes differed by over a quarter at 3 of 36 sites of Pd and 12 of 55 of Pt.", "At Ca, Pd1, Pd2, Ge1, Ge2 and Ge3, a coarser mesh of k-points may change the gradient by up to a quarter, or by 0.04 × 10²¹ V/m² where it is small."]}, "run_times": {"this_property": ["Our DFT code, r²SCAN single point with electric field gradients (10 atoms, 2,250 k-points): 41 s on 16 vCPUs (AMD EPYC).", "Our DFT code, r²SCAN single point with electric field gradients (10 atoms, 968 k-points): 49 s on 4 vCPUs (AMD EPYC).", "Our DFT code, r²SCAN single point (10 atoms, 486 k-points): 47 s on 4 vCPUs (AMD EPYC).", "Together these used 17 vCPU-minutes."]}}